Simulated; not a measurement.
{"formula": "Co4InGe6", "space_group": "I-42m", "property": "electric field gradients and quadrupole couplings", "method": {"name": "r²SCAN", "program": "dft", "known_error": "In our tests on 74 crystals, 83 quadrupole couplings of various elements lay typically 10% from the measured ones, and within 25% four times in five, though small ones can be far off."}, "notes": ["The gradients are for atoms at rest. Vzz is the tensor's principal value of largest size. A coupling is the size of eQVzz/h, for the isotope's tabulated quadrupole moment Q (Stone, IAEA, INDC(NDS)-0833, 2021). A site's number counts its element's sites in the structure's order.", "Spin–orbit coupling is left out, which can move the gradients at and beside In. In our tests it moved some heavy elements' by next to nothing, and Bi's in Bi₂Se₃ by over half.", "The remaining notes are on the crystal's structure and ground state.", "r²SCAN puts the magnetic metals Cr, Fe and Co too low in energy beside many of their compounds, so one that has been made can seem unstable, most of all where that element is among its competing phases."], "caution": "Some of these results are doubtful; see the notes after them.", "values": {"sites": {"Co": {"Vzz_1e21_V_per_m2": -1.96, "asymmetry": 0.48, "isotope": "59Co", "quadrupole_coupling_size_MHz": 19.9, "highest_NQR_line_MHz": 4.17}, "In": {"Vzz_1e21_V_per_m2": 12.4, "asymmetry": 0.0, "Vzz_axis": "along c", "isotope": "115In", "quadrupole_coupling_size_MHz": 231, "highest_NQR_line_MHz": 38.4}, "Ge1": {"Vzz_1e21_V_per_m2": -15.1, "asymmetry": 0.98, "isotope": "73Ge", "quadrupole_coupling_size_MHz": 71.7, "highest_NQR_line_MHz": 11.0}, "Ge2": {"Vzz_1e21_V_per_m2": -15.0, "asymmetry": 0.28, "isotope": "73Ge", "quadrupole_coupling_size_MHz": 71.0, "highest_NQR_line_MHz": 11.7}}}, "structure": {"cell": {"a": 6.127, "c": 8.725}, "sites": [["Co", "8i", 0.1883, 0.1883, 0.4221], ["In", "2a", 0, 0, 0], ["Ge", "4c", 0, 0.5, 0], ["Ge", "8i", 0.1601, 0.1601, 0.7034]], "relaxed_in": "r²SCAN", "starting_structure": "a calculated one, made by putting other elements into a structure from the Materials Project or the Crystallography Open Database and relaxing it with the learned potential PET-OMat"}, "ground_state": {"method": "r²SCAN", "program": "dft", "energy_above_hull_meV_per_atom": 56, "magnetic_order": "none"}, "notes_on_the_results": {"notes": ["By Löwdin's projections, In's p orbital along the axis of Vzz holds 0.52 electrons, and the two across it 0.69 each on average. These counts move charge from anions to cations, so they compare only between sites with like neighbours, and to about 0.03 electron. In our tests an imbalance of under 0.2 electron followed the gradient poorly.", "At Co, Ge1 and Ge2, a coarser mesh of k-points may change the gradient by up to a quarter, or by 0.04 × 10²¹ V/m² where it is small.", "Where the asymmetry is near 1, Vzz's sign and axis say little."]}, "run_times": {"this_property": ["r²SCAN single point with electric field gradients (11 atoms, 1,152 k-points): 20 s on 16 vCPUs (AMD EPYC).", "r²SCAN single point with electric field gradients (11 atoms, 8×8×8 k-mesh): 35 s on 4 vCPUs (AMD EPYC).", "r²SCAN single point (11 atoms, 8×8×8 k-mesh): 46 s on 4 vCPUs (AMD EPYC).", "Together these used 11 vCPU-minutes."]}}